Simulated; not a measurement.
{"formula": "Ag4GeO4", "space_group": "P-1", "property": "relaxed structure and formation energy", "method": {"name": "r²SCAN", "program": "dft", "known_error": "On oxides and halides in our tests, it missed measured formation enthalpies by 0.07 eV per atom and volumes by 1% on average. Its competing phases and elements may have used any of our builds. Put on one zero, their energies agreed within 0.13 meV per atom in nine of ten, but about one magnetic run in fifty ended in another state."}, "notes": ["DFT took every step of the relaxation. No distortion of lower symmetry was looked for, except any that an order of spins or orbitals brings, so the crystal may be unstable against one.", "The hull is built from a list of measured and predicted phases of these elements, in the same method. Most of those were relaxed by a learned potential and then loosely by DFT, which in a few left the potential's cell as it was.", "In our tests the cohesive energies of 22 transition metals missed by 0.4 eV per atom on average, and a compound carries its elements' errors in proportion.", "A label such as Ag1 counts that element's sites, in the structure's order.", "The formation energy is relative to fcc Ag, diamond Ge and O₂ molecules.", "A real form can lie above another if it is made at high pressure or temperature. DFT can also misrank two forms, as r²SCAN puts rutile above anatase, and hcp Co above bcc.", "r²SCAN puts Cu's and Ag's filled d levels too high, so such a compound's gap is typically 0.8 to 1.5 eV too narrow, and can close."], "caution": "Some of these results are doubtful; see the notes after them.", "values": {"formation_energy_eV_per_atom": -0.7, "energy_above_hull_meV_per_atom": 17, "cohesive_energy_eV_per_atom": 3.67, "band_gap_eV": 0.16, "gap_is_direct": false, "least_direct_gap_eV": 0.24, "density_g_per_cm3": 7.21, "volume_Å3_per_atom": 14.55, "magnetic_order": "none", "dimensions_of_bonding": 3, "is_polar": false, "nearest_neighbours_Å": {"Ge–O": 1.75, "Ag–O": 2.16}, "neighbours": {"Ag1": "4 O at 2.32 to 2.41 Å and 5 Ag at 2.81 to 3.26 Å", "Ag2": "4 O (2 at 2.18, 1 at 2.71 and 1 at 2.72 Å, the nearest two 173° apart), 2 Ag at 2.88 and 3.19 Å and 2 Ge at 3.20 and 3.24 Å [1 more O at 3.07 Å]", "Ag3": "4 O (2 at 2.16 to 2.18 and 2 at 2.60 to 2.77 Å, the nearest two 171° apart) and 2 Ag at 2.81 and 2.95 Å [AgO₄, with angles of 64 to 171°]", "Ag4": "3 O (1 at 2.27, 1 at 2.33 and 1 at 2.42 Å) and 3 Ag (1 at 2.88, 1 at 2.92 and 1 at 3.02 Å)", "Ag5": "3 O (1 at 2.26, 1 at 2.29 and 1 at 2.35 Å), 4 Ag at 2.95 to 3.25 Å and 1 Ge at 3.07 Å", "Ag6": "4 O (2 at 2.16 to 2.18, 1 at 2.60 and 1 at 2.95 Å, the nearest two 166° apart) and 2 Ag at 2.92 and 3.02 Å [AgO₄, with angles of 81 to 166°; 2 more O at 3.49 to 3.56 Å]", "Ag7": "4 O at 2.22 to 2.73 Å and 4 Ag at 3.08 to 3.28 Å [1 more O at 3.15 Å]", "Ag8": "4 O (2 at 2.21 to 2.22, 1 at 2.52 and 1 at 2.93 Å, the nearest two 172° apart) and 4 Ag at 2.88 to 3.08 Å [1 more O at 3.28 Å]", "Ge1 and Ge2": "4 O at 1.75 to 1.78 Å [GeO₄ tetrahedron]", "O1": "1 Ge at 1.77 Å and 5 Ag at 2.18 to 2.95 Å", "O2, O3 and O6": "1 Ge at 1.77 to 1.78 Å and 3 Ag at 2.16 to 2.40 Å", "O4 and O8": "1 Ge at 1.75 to 1.78 Å and 4 Ag (3 at 2.18 to 2.45 and 1 at 2.73 to 2.93 Å)", "O5": "1 Ge at 1.75 Å and 4 Ag at 2.22 to 2.71 Å", "O7": "1 Ge at 1.78 Å and 4 Ag (2 at 2.16 to 2.29 and 2 at 2.60 to 2.77 Å)"}, "lowest_mixture_of_other_formulas": [{"formula": "Ag5GeO4", "space_group": "P2_1/c", "share_of_atoms": 0.741, "formation_energy_eV_per_atom": -0.651, "structure_is_from": "the Materials Project"}, {"formula": "AgO", "space_group": "P2_1/c", "share_of_atoms": 0.148, "formation_energy_eV_per_atom": -0.156, "structure_is_from": "the Materials Project"}, {"formula": "GeO2", "space_group": "P4_2/mnm", "share_of_atoms": 0.111, "formation_energy_eV_per_atom": -1.818, "structure_is_from": "the Materials Project"}], "energy_above_that_mixture_meV_per_atom": 7}, "measured": ["Measured at an unlisted temperature: a = 6.410 Å, b = 8.512 Å, c = 10.089 Å, α = 106.91°, β = 92.19° and γ = 95.80° (Zeitschrift für Kristallographie 210, 850, 1995; COD 8103406). The relaxed volume is 0.2% larger. In the measured cell, the relaxed fractional coordinates put every atom within 0.28 Å of its measured place.", "Measured: volume 14.52 Å³/atom (diffraction)."], "structure": {"cell": {"a": 6.475, "b": 8.466, "c": 10.089, "alpha": 107.22, "beta": 93.4, "gamma": 95.39}, "sites": [["Ag", "2i", 0.0191, 0.0161, 0.2485], ["Ag", "2i", 0.0509, 0.4227, 0.8603], ["Ag", "2i", 0.0892, 0.3634, 0.3703], ["Ag", "2i", 0.2273, 0.8226, 0.9143], ["Ag", "2i", 0.3229, 0.1823, 0.5268], ["Ag", "2i", 0.4128, 0.6016, 0.6686], ["Ag", "2i", 0.4436, 0.6525, 0.1618], ["Ag", "2i", 0.48, 0.9649, 0.7439], ["Ge", "2i", 0.199, 0.7699, 0.4412], ["Ge", "2i", 0.2771, 0.2483, 0.0603], ["O", "2i", 0.0478, 0.347, 0.5786], ["O", "2i", 0.0824, 0.355, 0.1543], ["O", "2i", 0.2214, 0.9519, 0.5868], ["O", "2i", 0.2222, 0.2203, 0.8826], ["O", "2i", 0.2422, 0.8248, 0.2898], ["O", "2i", 0.2802, 0.0578, 0.0984], ["O", "2i", 0.3866, 0.6385, 0.4661], ["O", "2i", 0.4801, 0.6243, 0.8881]], "relaxed_in": "r²SCAN", "before_relaxation": {"source": "a measured one from the Crystallography Open Database", "space_group": "P-1", "cell": {"a": 6.41, "b": 8.512, "c": 10.089, "alpha": 106.91, "beta": 92.19, "gamma": 95.8}, "sites": [["Ag", "2i", 0.0205, 0.0146, 0.2477], ["Ag", "2i", 0.0602, 0.4187, 0.8555], ["Ag", "2i", 0.0955, 0.3693, 0.3684], ["Ag", "2i", 0.225, 0.8219, 0.9418], ["Ag", "2i", 0.3185, 0.1794, 0.5355], ["Ag", "2i", 0.4077, 0.5951, 0.6651], ["Ag", "2i", 0.437, 0.6447, 0.1599], ["Ag", "2i", 0.4723, 0.9645, 0.7443], ["Ge", "2i", 0.1983, 0.7676, 0.4404], ["Ge", "2i", 0.2796, 0.2489, 0.0607], ["O", "2i", 0.0477, 0.3503, 0.5763], ["O", "2i", 0.0774, 0.3543, 0.1487], ["O", "2i", 0.2138, 0.9443, 0.5875], ["O", "2i", 0.2346, 0.2149, 0.8811], ["O", "2i", 0.2441, 0.8214, 0.2884], ["O", "2i", 0.2858, 0.0635, 0.1057], ["O", "2i", 0.3895, 0.6418, 0.4647], ["O", "2i", 0.475, 0.6251, 0.8854]]}}, "notes_on_the_results": {"notes": ["With a gap as narrow as this crystal's, r²SCAN can put the wrong valley lowest, as it does in Ge.", "Through its 3 to 4 O, each Ag shares edges with 0 to 3 Ag and 0 to 1 Ge, and corners with 4 to 8 Ag (Ag–O–Ag 73 to 164°) and 2 to 4 Ge. Through its 4 O, Ge1 shares edges with 2 Ag, and corners with 12 Ag. Through its 4 O, Ge2 shares an edge with 1 Ag, and corners with 12 Ag.", "Started from a learned potential's guess instead, DFT ends with 14 of the 36 atoms over 0.15 Å from the places that are given, by up to 0.83 Å for Ag, in a cell that is strained by up to 3%. That is 67 meV lower for all 36 atoms together.", "The crystal lies 17 meV per atom above another structure of this formula, one built by analogy in space group P4_2/n. That structure has a formation energy of −0.717 eV per atom and 15.2 Å³ per atom, and is listed with 18 atoms in its primitive cell. On its own mesh of k-points, that structure's gap is 0.7 eV in r²SCAN (a full calculation, which looks between those k-points, may find it up to 1 eV narrower, or closed).", "The relaxed crystal is itself among the listed phases, one from the Materials Project, and the Materials Project or the COD lists a sample in its space group.", "No moments survive from a start with parallel spins.", "The band gap is indirect, from a point near k = (0.31, 0.44, −0.04) to Γ. The least direct gap lies at Γ. Here k is in the reciprocal axes of the conventional cell."]}, "run_times": {"relaxation_and_ground_state": ["The learned potential PET-MAD, first guess at the structure, which DFT may not use (36 atoms): 20 s on 4 vCPUs (AMD EPYC).", "r²SCAN single point, 11 runs (36 atoms): from 10 s (24 k-points, light settings) to 39 s (96 k-points) on 16 vCPUs (AMD EPYC), summing to 5.1 min.", "r²SCAN relaxation, 3 runs (36 atoms): from 22 s (24 k-points, 5 steps) to 60 s (45 k-points, 7 steps) on 16 vCPUs (AMD EPYC), summing to 2.4 min.", "r²SCAN single point with band energies, 2 runs (36 atoms, 48 k-points): 27 s (bands at 22 k-points) and 75 s (bands at 155 k-points) on 16 vCPUs (AMD EPYC).", "Together these used 2.5 vCPU-hours."]}}